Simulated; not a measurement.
{"formula": "Gd2Hf2O7", "space_group": "Fd-3m", "property": "phonon spectrum", "method": {"name": "harmonic phonons by finite displacements in r²SCAN", "program": "The DFT code for the forces and phonopy 4.13 for the interpolation, with our own scripts for the force constants and sums", "known_error": "In our tests of r²SCAN on magnetic insulators, mostly with a U, the highest optical frequency at Γ, without any longitudinal shift, was typically 1% from the measured one and at worst 35% (17 crystals), and the entropy, which lacks the spins' part, up to 22% too low (4)."}, "notes": ["The force constants are from frozen waves at 4 distinct wavevectors, on a superlattice that is at least 14 Å across.", "Its magnetic state has less symmetry than its space group, as has any distortion that comes with it, which can split modes, and where it makes two kinds of one named point, the softer is listed.", "The LO–TO splitting is from Born charges and ε∞ found by perturbation theory with PBEsol, on the crystal as relaxed in PBEsol, so the longitudinal modes and the highest frequency are less sure than the rest.", "The sums over the modes are given whether or not the crystal survives to each temperature, and leave out anharmonicity, thermal expansion and the spins' part.", "An instability between the calculated wavevectors could be missed, as could a weak one to a uniform strain.", "The Debye temperature is that of a Debye spectrum with the same mean frequency, and can lie far from the usual one, which rests on the sound waves.", "The dispersion's lines are in the reciprocal axes of the conventional cell, and run from Γ up to the wave that doubles the primitive cell. A point with * is interpolated, which is least sure for the lowest branches, and can make a real mode imaginary. At ζ = 0 the longitudinal modes have their shift for that direction. The moments make some equivalent directions unlike. Each line is only one of those, and its indices don't say which.", "The values leave out spin–orbit coupling.", "The remaining notes are on the crystal's structure and ground state.", "The gap in r²SCAN is typically 20 to 30% too narrow, by our tests.", "r²SCAN can choose the wrong magnetic order, or give one to a crystal that really has none."], "structure": {"origin_choice": 2, "cell": {"a": 10.536}, "sites": [["Gd", "16c", 0, 0, 0], ["Hf", "16d", 0.5, 0.5, 0.5], ["O", "8a", 0.125, 0.125, 0.125], ["O", "48f", 0.4139, 0.125, 0.125]], "relaxed_in": "r²SCAN", "starting_structure": "a calculated one from the Materials Project"}, "values": {"has_imaginary_modes": false, "highest_frequency_cm-1": 794, "optical_frequencies_at_gamma_cm-1": [35, 35, 35, 74, 74, 74, 77, 77, 102, 102, 102, 105, 105, 114, 114, 114, 160, 160, 160, 208, 211, 211, 211, 232, 243, 243, 243, 290, 290, 290, 296, 296, 296, 311, 311, 311, 335, 335, 337, 337, 367, 381, 381, 381, 407, 407, 407, 503, 526, 526, 526, 530, 530, 530, 612, 612, 612, 614, 614, 614, 790, 790, 790], "frequencies_at_zone_boundary_cm-1": {"L": [36, 54, 54, 60, 60, 82, 82, 82, 82, 97, 110, 110, 110, 118, 118, 133, 149, 149, 151, 151, 155, 156, 172, 172, 194, 203, 216, 245, 245, 249, 275, 287, 287, 299, 299, 307, 307, 316, 320, 320, 356, 371, 371, 387, 387, 403, 403, 404, 407, 434, 502, 502, 521, 526, 526, 531, 611, 615, 620, 620, 622, 622, 688, 777, 789, 790], "X": [46, 46, 60, 60, 69, 69, 71, 71, 110, 110, 112, 112, 131, 131, 133, 133, 139, 139, 140, 140, 161, 161, 175, 175, 185, 185, 236, 236, 254, 254, 259, 259, 295, 295, 302, 302, 315, 315, 333, 333, 345, 345, 377, 377, 404, 404, 408, 408, 420, 420, 502, 502, 516, 516, 531, 531, 612, 612, 622, 622, 625, 625, 736, 736, 792, 792]}, "dispersion_cm-1": {"(ζ, 0, 0)": {"ζ = 0": [0, 0, 0, 35, 35, 35, 74, 74, 77, 77, 80, 102, 102, 102, 105, 105, 114, 114, 129, 160, 160, 188, 208, 211, 211, 211, 232, 243, 243, 243, 290, 290, 296, 296, 296, 311, 311, 311, 335, 335, 337, 337, 367, 379, 381, 381, 407, 407, 407, 454, 503, 526, 526, 526, 530, 530, 612, 612, 612, 614, 614, 614, 652, 790, 790, 790], "ζ = 1/2*": [41, 41, 46, 49, 49, 73, 79, 79, 87, 94, 102, 110, 110, 115, 115, 117, 119, 120, 144, 154, 154, 179, 179, 185, 201, 212, 214, 247, 254, 254, 278, 290, 290, 290, 300, 300, 325, 325, 328, 329, 330, 336, 382, 383, 383, 390, 405, 405, 414, 438, 513, 513, 519, 524, 524, 530, 612, 614, 617, 617, 621, 621, 678, 778, 791, 791], "ζ = 1": [46, 46, 60, 60, 69, 69, 71, 71, 110, 110, 112, 112, 131, 131, 133, 133, 139, 139, 140, 140, 161, 161, 175, 175, 185, 185, 236, 236, 254, 254, 259, 259, 295, 295, 302, 302, 315, 315, 333, 333, 345, 345, 377, 377, 404, 404, 408, 408, 420, 420, 502, 502, 516, 516, 531, 531, 612, 612, 622, 622, 625, 625, 736, 736, 792, 792]}, "(ζ, ζ, 0)": {"ζ = 0": [0, 0, 0, 35, 35, 35, 74, 74, 77, 77, 80, 102, 102, 102, 105, 105, 114, 114, 129, 160, 160, 188, 208, 211, 211, 211, 232, 243, 243, 243, 290, 290, 296, 296, 296, 311, 311, 311, 335, 335, 337, 337, 367, 379, 381, 381, 407, 407, 407, 454, 503, 526, 526, 526, 530, 530, 612, 612, 612, 614, 614, 614, 652, 790, 790, 790], "ζ = 1/2*": [41, 50, 52, 59, 64, 73, 81, 84, 91, 98, 110, 111, 113, 116, 118, 125, 133, 142, 148, 149, 151, 166, 177, 185, 194, 202, 228, 234, 248, 265, 274, 278, 279, 296, 299, 303, 307, 307, 335, 337, 343, 359, 377, 382, 394, 396, 402, 404, 418, 428, 506, 508, 519, 522, 527, 528, 612, 613, 620, 621, 622, 622, 693, 769, 790, 793], "ζ = 1": [46, 46, 60, 60, 69, 69, 71, 71, 110, 110, 112, 112, 131, 131, 133, 133, 139, 139, 140, 140, 161, 161, 175, 175, 185, 185, 236, 236, 254, 254, 259, 259, 295, 295, 302, 302, 315, 315, 333, 333, 345, 345, 377, 377, 404, 404, 408, 408, 420, 420, 502, 502, 516, 516, 531, 531, 612, 612, 622, 622, 625, 625, 736, 736, 792, 792]}, "(ζ, ζ, ζ)": {"ζ = 0": [0, 0, 0, 35, 35, 35, 74, 74, 77, 77, 80, 102, 102, 102, 105, 105, 114, 114, 129, 160, 160, 188, 208, 211, 211, 211, 232, 243, 243, 243, 290, 290, 296, 296, 296, 311, 311, 311, 335, 335, 337, 337, 367, 379, 381, 381, 407, 407, 407, 454, 503, 526, 526, 526, 530, 530, 612, 612, 612, 614, 614, 614, 652, 790, 790, 790], "ζ = 1/4*": [35, 40, 40, 48, 48, 78, 78, 78, 81, 81, 98, 100, 106, 106, 116, 116, 122, 122, 138, 158, 158, 181, 186, 186, 204, 216, 227, 228, 256, 256, 286, 286, 295, 296, 296, 307, 307, 308, 330, 330, 349, 349, 363, 386, 386, 390, 404, 404, 410, 441, 515, 516, 516, 527, 527, 528, 611, 615, 616, 616, 619, 619, 669, 785, 790, 790], "ζ = 1/2": [36, 54, 54, 60, 60, 82, 82, 82, 82, 97, 110, 110, 110, 118, 118, 133, 149, 149, 151, 151, 155, 156, 172, 172, 194, 203, 216, 245, 245, 249, 275, 287, 287, 299, 299, 307, 307, 316, 320, 320, 356, 371, 371, 387, 387, 403, 403, 404, 407, 434, 502, 502, 521, 526, 526, 531, 611, 615, 620, 620, 622, 622, 688, 777, 789, 790]}}, "density_of_states": {"bin_width_cm-1": 40, "percent_of_modes": [1, 10, 11, 9, 7, 3, 6, 9, 6, 6, 7, 0, 5, 4, 0, 9, 0, 1, 1, 4]}, "mean_frequency_cm-1": 315, "mean_frequency_by_element_cm-1": {"Gd": 110, "Hf": 161, "O": 418}, "debye_temperature_of_the_mean_frequency_K": 604, "widest_gap_cm-1": 79, "branch_groups": [{"branches": 50, "range_cm-1": [0, 454], "kinetic_energy_percent": {"O": 53, "Gd": 24, "Hf": 23}}, {"branches": 6, "range_cm-1": [501, 532], "kinetic_energy_percent": {"O": 96}}, {"branches": 6, "range_cm-1": [611, 625], "kinetic_energy_percent": {"O": 99}}, {"branches": 4, "range_cm-1": [652, 794], "kinetic_energy_percent": {"O": 98}}], "zero_point_energy_meV_per_atom": 58.6, "vibrational_free_energy_meV_per_atom": {"50 K": 58, "100 K": 56, "200 K": 43, "298 K": 22, "600 K": -79, "1000 K": -268}, "vibrational_entropy_J_per_K_mol_atoms": {"50 K": 2.6, "100 K": 7.5, "200 K": 16.6, "298 K": 23.9, "600 K": 39.2, "1000 K": 51.4}, "isochoric_heat_capacity_J_per_K_mol_atoms": {"50 K": 4.6, "100 K": 9.8, "200 K": 16.5, "298 K": 20.0, "600 K": 23.4, "1000 K": 24.4}, "isochoric_specific_heat_at_298_K_J_per_g_K": 0.28, "mean_on_site_force_constant_N_per_m": {"Gd": 165, "Hf": 369, "O": 195}, "rms_displacement_along_one_axis_at_298_K_Å": {"Gd": 0.095, "Hf": 0.058, "O": 0.083}, "rms_displacement_along_one_axis_at_0_K_Å": {"Gd": 0.037, "Hf": 0.028, "O": 0.057}}, "measured": ["Measured: heat capacity 224.2 J/(mol K), or 20.38 J/(K·mol of atoms) (298.15 K, adiabatic calorimetry).", "Measured: heat capacity 224.2 J/(mol K) (298.15 K, adiabatic calorimetry).", "Measured: highest zone-centre phonon 767 cm⁻¹ (powder, Raman)."], "ground_state": {"method": "r²SCAN", "program": "dft", "energy_above_hull_meV_per_atom": 0, "magnetic_order": "antiferromagnetic"}, "notes_on_the_results": {"notes": ["The optical frequencies at Γ are without the shift of the longitudinal modes, which takes none above the highest.", "The zone's boundary is listed only where a wave doubles the cell. The softest mode there has 99% of its kinetic energy on Gd, and moves the atoms mostly across the wavevector. Gd moves furthest.", "The forces are those of its calculated antiferromagnetic order at 0 K."]}, "run_times": {"this_property": ["r²SCAN single point (22 atoms, 4×4×4 k-mesh, spin-polarised): 30 s on 4 vCPUs (AMD EPYC).", "r²SCAN single point, 49 runs (spin-polarised): from 24 s (22 atoms, 4×4×4 k-mesh) to 1.7 min (44 atoms, 32 k-points) on 16 vCPUs (AMD EPYC), summing to 56 min.", "PBEsol single point (22 atoms, 3×3×3 k-mesh, spin-polarised): 11 s on 4 vCPUs (Intel Xeon 6975P-C).", "PBEsol single point (22 atoms, 5×5×5 k-mesh, spin-polarised): 9 s on 16 vCPUs (AMD EPYC).", "PBEsol relaxation (22 atoms, 3×3×3 k-mesh, spin-polarised, 6 steps): 29 s on 4 vCPUs (Intel Xeon 6975P-C).", "PBEsol single point with band energies, 2 runs (22 atoms, 5×5×5 k-mesh, spin-polarised): 40 s (bands at 4 k-points) and 65 s (bands at 55 k-points) on 4 vCPUs (Intel Xeon 6975P-C).", "PBEsol DFPT permittivity and Born charges with their ground state (22 atoms, 75 k-points, spin-polarised): 7.3 min on 16 vCPUs (AMD EPYC).", "phonopy, phonon spectrum and thermal properties from given force constants (22 atoms): 7 s on 4 vCPUs (AMD EPYC).", "phonopy, phonon density of states from given force constants (22 atoms): 3 s on 4 vCPUs (AMD EPYC).", "phonopy, phonon dispersion from given force constants (22 atoms): 2 s on 4 vCPUs (AMD EPYC).", "Together these used 17 vCPU-hours."]}}